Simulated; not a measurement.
{"formula": "LiC2O2", "space_group": "C2/m", "property": "point defect", "of": {"defect": "N on O's site", "site": ["O", "4h", 0, 0.2597, 0.5]}, "method": {"name": "r²SCAN supercell at one k-point, searched from several starting structures in PBEsol, corrected for its size, and set against HSE06's band edges", "program": "VASP 6.6.1, with our DFT code for the band edges and the permittivity, our DFT code for the search for higher spins, and pydefect 0.10.1 for the correction", "known_error": "Twenty-four acceptors' levels were 0.26 eV from measured ones on average, and mostly too deep; formation energies were 0.5 eV off for Schottky and Frenkel pairs, nearly all in halides, and a like calculation of neutral oxygen vacancies was 0.8 eV off."}, "notes": ["The remaining notes are on the crystal's structure and ground state.", "The gap in r²SCAN is typically 20 to 30% too narrow, by our tests."], "caution": "Some of these results are doubtful; see the notes after them.", "structure": {"cell": {"a": 7.126, "b": 9.53, "c": 3.294, "beta": 101.2}, "sites": [["Li", "4g", 0, 0.1459, 0], ["C", "4h", 0, 0.3914, 0.5], ["C", "4i", 0.3603, 0, 0.334], ["O", "4h", 0, 0.2597, 0.5], ["O", "4i", 0.1925, 0, 0.1342]], "relaxed_in": "r²SCAN", "starting_structure": "a calculated one from the Materials Project"}, "values": {"host_band_gap_eV": 3.7, "stable_charges": null, "transition_levels": [{"charges": "+1/0", "above_valence_band_eV": null, "below_conduction_band_eV": null}, {"charges": "0/-1", "above_valence_band_eV": 2.65, "below_conduction_band_eV": 1.05}], "formation_energy_with_fermi_level_at_valence_band_top_eV": {"+1": null, "0": 2.48, "-1": 5.13}, "formation_energy_with_fermi_level_in_mid_gap_eV": 2.48, "growth_for_these_energies": {"favours_the_defect": "most", "chemical_potentials_from_elements_at_0_K_eV": {"N": -1.03, "O": -2.05}, "in_equilibrium_with": ["the phases into which the crystal would decompose, in its place", "elemental C", "N₂ gas at 1000 K and 1 bar", "solid CO₂ from the Materials Project"]}, "unpaired_electrons": {"+1": null, "0": 1, "-1": 0}, "capture_of_a_carrier": {"charge_before": -1, "captures": "hole", "zero_phonon_line_eV": 2.65, "relaxation_energy_eV": 0.69, "mean_phonon_energy_meV": 108, "huang_rhys_factor": 6.3, "classical_barrier_to_nonradiative_capture_eV": 1.4, "emission_peak_if_radiative_eV": 1.96, "emission_width_at_300_K_eV": 0.65}}, "ground_state": {"method": "r²SCAN", "program": "our DFT code", "energy_above_hull_meV_per_atom": 294, "magnetic_order": "none"}, "notes_on_the_results": {"notes": ["Charges from +1 to −1 were calculated, in a supercell of 80 atoms whose images lie 9.5 Å apart. There, at one mean-value k-point, away from Γ, VASP relaxed eight defect structures with PBEsol, and then, with r²SCAN, the best at each charge that the defect held. A relaxation stops, often at its first step in the second functional, once it is predicted to gain under 4 meV more in the first or 8 meV in the second, and that gain is counted. One that runs out of steps may have up to 50 meV left. The size correction (after Kumagai and Oba) uses a static permittivity of 3.7 to 6.2 by axis. Of two sites it is on the one that is lowest at a charge of −1, by 0.08 eV in PBEsol. Its other charges were started only there, and on another site its levels may differ.", "Aligned by the mean electrostatic potential, HSE06's valence-band top lies 0.76 eV below r²SCAN's, and its conduction-band bottom 0.39 eV above r²SCAN's, whose gap is 2.55 eV with the supercell's settings. Unless it is said below, a deep level stays put while those edges move, so its depth changes by that edge's shift.", "At a charge of −1, it has 1 C at 1.26 Å, where O had 1 C at 1.25 Å. At a charge of 0, with one unpaired electron and 59% of the atoms' spin on one N, it has 1 C at 1.25 Å, where O had 1 C at 1.25 Å. At a charge of +1, it has 1 C at 1.22 Å, where O had 1 C at 1.25 Å.", "These energies put the crystal 294 meV per atom above its competing phases of other formulas, so it is taken as level with them, which narrows the chemical potentials' range or fixes them.", "Where a closed shell's last filled and first empty orbitals lay close in energy and were at least partly localised, our DFT code relaxed it in r²SCAN both without spin and as a triplet. For the charge of +1, where they lay 0.06 eV apart, the triplet puts a hole into the valence band, and so isn't counted as a state of the defect; its total energy is 0.02 eV lower than the closed shell's. With the true, wider gap the defect might hold such a triplet, so the spin at +1 is unsure in r²SCAN. No state with opposed spins and no net moment was sought.", "At a charge of −1 the defect can capture a hole from the valence-band top, which frees 2.65 eV. The atoms then move, by 1.2 amu^½ Å in mass-weighted distance, and give 0.69 eV to phonons, so the emission peaks at 1.96 eV. Of that relaxation, 0.34 eV is the correction for the cell's size, mostly for the ions' polarisation beyond it. The motion and its forces are only those within the cell. By the forces that set off that motion, the phonons' mean energy is 108 meV, and so the Huang–Rhys factor is 6.3. That makes the band 0.64 eV wide at half its height in the cold, and 0.65 eV at 300 K. The two states' parabolas cross 1.4 eV up, which is the classical barrier to capture without light. Any error in HSE06's gap passes into these energies. Stiff modes rule the phonons' mean energy, so the Huang–Rhys factor is a lower bound. The hole is taken from its band's edge, though by this method it first traps itself in this crystal, by 0.39 eV, which would lower the zero-phonon line by as much. In our tests in GaN, this method's emission peaks were 0.15 to 0.9 eV too low.", "This method gives each carrier all of its band edge's move from r²SCAN to HSE06, or none of it, though a carrier may really take a part. Carriers that several atoms near the defect share are given none, which may leave the calculated state too low at a charge of +1. So the energy at a charge of +1 turns on that, and isn't settled. That leaves the list of stable charges and the level (+1/0) unsettled.", "N₂ and O₂ are taken as no richer than at 1000 K and 1 bar, and all else is at 0 K. No growth is in equilibrium with so unstable a crystal. Its own atoms' chemical potentials are on average 0.29 eV higher than those that are used, and one element's may be many times that, which would shift the formation energies, but not the levels.", "By this method, the last hole at a charge of +1 is bound hardly more deeply, if at all, than one that traps itself in the perfect crystal, which gains 0.39 eV with its self-interaction avoided. So it may belong or pass to the host, and that charge may not be stable. Only the nearest neighbours are listed, so longer bonds may be left out. HSE06 often makes so wide a gap too narrow, by a few tenths of an eV or, in the widest, by over 2 eV, so levels may lie further from one edge or both than is given, and one just inside the true gap may be missed. The edges' error also passes into the formation energies of charged states, and of those with a shallow or localised carrier.", "With two or more holes, this defect may have a lower structure than the search found, since the atoms around it can then bond or move in more ways than were tried. So the values that this is likeliest to change aren't given, and the others are for the structures that were found."]}, "run_times": {"this_property": ["Our DFT code, r²SCAN single point (10 atoms, 96 k-points): 6 s on 4 vCPUs (Intel Xeon).", "Our DFT code, HSE06 single point with band energies (10 atoms, 96 k-points, bands at 2 k-points): 62 s on 16 vCPUs (Intel Xeon).", "Our DFT code, r²SCAN single point with band energies (10 atoms, 175 k-points, bands at 4 k-points): 7 s on 4 vCPUs (Intel Xeon).", "Our DFT code, r²SCAN DFPT Γ-point phonons, permittivity and Born charges with their ground state (10 atoms, 144 k-points, further k-points of its own for the field's response): 14 s on 16 vCPUs (Intel Xeon).", "pydefect, finite-size charge corrections, 10 runs: 2 to 5 s each on 4 vCPUs (AMD EPYC), summing to 26 s.", "Our DFT code, r²SCAN relaxation of a supercell's atoms, to compare its spins, 2 runs (80 atoms, 1 k-point): 2.4 min (3 steps) and 7.5 min (spin-polarised, 6 steps) on 4 vCPUs (Intel Xeon).", "Its runs, timed or not, include those on the perfect crystal, and any on an element, but not those behind its hull of competing phases."]}}